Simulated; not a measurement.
{"formula": "CaY4Al5", "space_group": "P4/mmm", "property": "electric field gradients and quadrupole couplings", "method": {"name": "r²SCAN", "program": "dft", "known_error": "In our tests on 74 crystals, 83 quadrupole couplings of various elements lay typically 10% from the measured ones, and within 25% four times in five, though small ones can be far off."}, "notes": ["The gradients are for atoms at rest. Vzz is the tensor's principal value of largest size. A coupling is the size of eQVzz/h, for the isotope's tabulated quadrupole moment Q (Stone, IAEA, INDC(NDS)-0833, 2021). A site's number counts its element's sites in the structure's order."], "caution": "Some of these results are doubtful; see the notes after them.", "values": {"sites": {"Ca": {"Vzz_1e21_V_per_m2": -0.5, "asymmetry": 0.0, "isotope": "43Ca", "quadrupole_coupling_size_MHz": 0.492, "highest_NQR_line_MHz": 0.105}, "Y1": {"Vzz_1e21_V_per_m2": 1.15, "asymmetry": 0.0}, "Y2": {"Vzz_1e21_V_per_m2": 0.02}, "Al1": {"Vzz_1e21_V_per_m2": 0.02}, "Al2": {"Vzz_1e21_V_per_m2": 0.05, "asymmetry": 0.0, "Vzz_axis": "along c", "isotope": "27Al", "quadrupole_coupling_size_MHz": 0.183, "highest_NQR_line_MHz": 0.055}, "Al3": {"Vzz_1e21_V_per_m2": -0.02}}}, "structure": {"cell": {"a": 3.615, "c": 18.189}, "sites": [["Ca", "1a", 0, 0, 0], ["Y", "2g", 0, 0, 0.2031], ["Y", "2g", 0, 0, 0.4014], ["Al", "1d", 0.5, 0.5, 0.5], ["Al", "2h", 0.5, 0.5, 0.1049], ["Al", "2h", 0.5, 0.5, 0.3025]], "relaxed_in": "r²SCAN", "starting_structure": "a calculated one from the Alexandria database"}, "ground_state": {"method": "r²SCAN", "program": "dft", "energy_above_hull_meV_per_atom": 73, "magnetic_order": "none"}, "notes_on_the_results": {"notes": ["At Al2, a coarser mesh of k-points changes the gradient by 11%.", "By Löwdin's projections, Al1's p orbital along the axis of Vzz holds 0.77 electrons, and the two across it 0.77 each on average; Al2's p orbital along the axis of Vzz holds 0.78 electrons, and the two across it 0.77 each on average; Al3's p orbital along the axis of Vzz holds 0.77 electrons, and the two across it 0.77 each on average. These counts move charge from anions to cations, so they compare only between sites with like neighbours, and to about 0.03 electron. In our tests an imbalance of under 0.2 electron followed the gradient poorly.", "At Ca, Y1 and Y2, a coarser mesh of k-points may change the gradient by up to a quarter, or by 0.04 × 10²¹ V/m² where it is small.", "At Y2 the asymmetry comes out as 0.00. Only Vzz is given as a value, and it shows only that the gradient is near zero, since in a metal so small a one may be mostly the k-mesh's noise.", "At Al1 the asymmetry comes out as 0.00, with Vzz along c, and 27Al's coupling and highest NQR line as 0.079 and 0.024 MHz. Only Vzz is given as a value, and it shows only that the gradient is near zero, since in a metal so small a one may be mostly the k-mesh's noise.", "At Al3 the asymmetry comes out as 0.00, with Vzz along c, and 27Al's coupling and highest NQR line as 0.077 and 0.023 MHz. Only Vzz is given as a value, and it shows only that the gradient is near zero, since in a metal so small a one may be mostly the k-mesh's noise."]}, "run_times": {"this_property": ["r²SCAN single point with electric field gradients, 2 runs (10 atoms): 7 s (784 k-points) and 11 s (1,734 k-points) on 16 vCPUs (AMD EPYC).", "r²SCAN single point (10 atoms, 392 k-points): 13 s on 4 vCPUs (AMD EPYC).", "Together these used 5.7 vCPU-minutes."]}}